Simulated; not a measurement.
{"formula": "Ca3W2N6", "space_group": "I4/mmm", "property": "Seebeck coefficient against doping and temperature", "of": {"carriers": "electrons"}, "method": {"name": "Boltzmann equation at a constant relaxation time, on HSE06's bands with spin–orbit coupling, as our own script fitted them to its levels and r²SCAN's", "program": "The DFT code and BoltzTraP2 26.3.1", "known_error": "In our tests on five undoped semimetals at 300 K, it had the wrong sign in two, and missed the measured coefficients by 8 to 79 μV/K, while it gave another, Fe₂VAl, a false gap of about 1 eV. In later tests with the DFT code on ScAs and WSi₂, whose bands overlap by over 1 eV, it had the right signs, and missed their small coefficients by up to 7 μV/K. Our only test on a doped crystal whose bands overlap by over 0.1 eV in r²SCAN was Cu₃SbSe₄, which is really a semiconductor, and there it missed measured coefficients by up to 370 μV/K. Our checks add no k-points between the lines that a note describes, so a value can occasionally be off by several times what they show, above all where many bands cross near an edge, as in a supercell."}, "notes": ["Each mass is that of one parabolic band with as many electrons and the same conductivity or Seebeck coefficient. Those are of the electrons alone, and count the undoped crystal's own among them.", "While one sign of carrier conducts, the coefficient depends on how the relaxation time changes with energy, and not on its length. The second set of values has scattering in proportion to the density of states, which in doped crystals missed measurements by more, nearly always falling short, and sometimes had the wrong sign. Among undoped semimetals it had the measured sign in CoSi, NbP, NbAs, TaAs and ScAs, but on r²SCAN's bands not in Fe₂VAl.", "Doping only moves the Fermi level in the static crystal's bands, which is crude at 10²¹ per cm³. Phonon drag and polarons are left out, and whether the crystal can be so doped or so heated isn't calculated."], "caution": "Some of these results are doubtful; see the notes after them.", "structure": {"cell": {"a": 3.884, "c": 19.691}, "sites": [["Ca", "2a", 0, 0, 0], ["Ca", "4e", 0, 0, 0.1824], ["W", "4e", 0, 0, 0.3959], ["N", "4e", 0, 0, 0.3042], ["N", "8g", 0, 0.5, 0.0835]], "relaxed_in": "r²SCAN", "starting_structure": "a guess, made by putting other elements into another crystal's structure, and relaxing or resizing it with learned potentials"}, "values": {"net_doping_per_cm3": [1e+18, 1e+19, 1e+20, 1e+21], "seebeck_coefficient_microvolt_per_K": {"300 K": [-2, -2, -2, -7], "600 K": [-2, -2, -3, -12], "900 K": [-3, -3, -4, -17]}, "seebeck_coefficient_with_scattering_by_density_of_states_microvolt_per_K": {"300 K": [-6, -6, -4, -4], "600 K": [-24, -24, -23, -14], "900 K": [-44, -44, -45, -17]}, "seebeck_coefficient_by_axis_microvolt_per_K": {"a": {"300 K": [-2, -2, -2, -7], "600 K": [-2, -2, -3, -12], "900 K": [-3, -3, -4, -17]}, "c": {"300 K": [null, null, null, null], "600 K": [null, null, null, null], "900 K": [null, null, null, null]}}, "conductivity_over_relaxation_time_1e18_per_ohm_m_s": {"300 K": [83, 83, 84, 99], "600 K": [84, 84, 84, 100], "900 K": [85, 85, 85, 100]}, "conductivity_over_relaxation_time_by_axis_1e18_per_ohm_m_s": {"a": {"300 K": [120, 120, 130, 150], "600 K": [130, 130, 130, 150], "900 K": [130, 130, 130, 150]}, "c": {"300 K": [null, null, null, null], "600 K": [null, null, null, null], "900 K": [null, null, null, null]}}, "undoped_seebeck_coefficient_microvolt_per_K": {"300 K": -2, "600 K": -2, "900 K": -3}, "undoped_seebeck_coefficient_with_scattering_by_density_of_states_microvolt_per_K": {"300 K": -6, "600 K": -24, "900 K": -44}, "undoped_seebeck_coefficient_by_axis_microvolt_per_K": {"a": {"300 K": -2, "600 K": -2, "900 K": -3}, "c": {"300 K": null, "600 K": null, "900 K": null}}, "undoped_conductivity_over_relaxation_time_1e18_per_ohm_m_s": {"300 K": 83, "600 K": 84, "900 K": 85}, "undoped_conductivity_over_relaxation_time_by_axis_1e18_per_ohm_m_s": {"a": {"300 K": 120, "600 K": 130, "900 K": 130}, "c": {"300 K": null, "600 K": null, "900 K": null}}, "undoped_carriers_of_each_sign_per_cm3": {"300 K": 4.9e+20, "600 K": 5e+20, "900 K": 5.2e+20}, "fermi_level_above_the_conduction_band_bottom_eV": {"300 K": [0.62, 0.62, 0.65, 0.98], "600 K": [0.62, 0.63, 0.65, 0.98], "900 K": [0.63, 0.64, 0.66, 0.99]}, "conductivity_mass_in_electron_masses": {"300 K": [0.21, 0.21, 0.22, 0.28], "600 K": [0.22, 0.22, 0.22, 0.29], "900 K": [0.22, 0.22, 0.23, 0.29]}, "seebeck_mass_in_electron_masses": {"300 K": [0.23, 0.23, null, null], "600 K": [0.23, 0.23, 0.23, 0.23], "900 K": [0.24, 0.24, 0.24, 0.24]}, "highest_power_factor_over_relaxation_time_1e10_W_per_m_K2_s": {"300 K": null, "600 K": 1.5, "900 K": 3.0}, "doping_at_that_power_factor_per_cm3": {"300 K": null, "600 K": 1e+21, "900 K": 1e+21}, "seebeck_coefficient_at_that_power_factor_microvolt_per_K": {"300 K": null, "600 K": -12, "900 K": -17}, "overlap_of_these_bands_eV": 0.86}, "ground_state": {"method": "r²SCAN", "program": "dft", "energy_above_hull_meV_per_atom": 0, "magnetic_order": "none"}, "notes_on_the_results": {"notes": ["The bands are r²SCAN's, corrected by a fit to HSE06's own levels at 53 k-points. Near the edges the fit misses a point that is left out of it by about 2 meV, on average.", "The bands have an overlap of 0.86 eV, against an overlap of 1.07 eV in r²SCAN with spin–orbit coupling. A narrow gap or an overlap can change much with the method, and these results with it. HSE06 was made self-consistent on a thin k-mesh, which can widen a narrow gap by about 0.05 eV.", "Within 0.3 eV of their bottom, the conduction bands have minima at Γ (one valley) and at the zone-boundary point k = (0, 0, 1) (one valley, 0.08 eV higher). Here k is in the reciprocal axes of the conventional cell. Valleys with a barrier of under 15 meV between them count as one. Where two bands cross, the interpolation can make the crossing look like a valley.", "The sums count the calculated bands' states within 1.2 eV of the band edges, with BoltzTraP2's limit on the Fermi function's argument (fd._FD_XMAX) set to 60. For the second set, our script finds the mean squared velocity at each energy in bins of 0.005 meV, on up to eight randomly shifted k-meshes.", "BoltzTraP2 interpolated the bands from 990 k-points that symmetry leaves distinct, and misses further points in and around the overlap by about 1 meV. The crystal's lattice planes lie up to 9.8 Å apart, so each k-point near a band edge was put on a line of 16 across the zone, at right angles to those planes. As a check, the sums were repeated with lines of half as many, and with a Fourier series that is smoother from one line to the next, and on a coarser mesh of the interpolated bands, each time with other random shifts. That changes the given tables of Seebeck coefficients and conductivities by 5% or less, with a coefficient's size taken as at least 86 μV/K and at most 500. Any that it changes by over 5%, or doesn't give, is null, as is an axis's coefficient wherever its conductivity is. So is any mass or power factor that rests on one, or itself changes by over 10%, or whose best doping isn't settled. The values along an axis are null wherever it conducts under 2% as well as the best, since the fit's errors of a few meV can exceed the bands' own dispersion along it.", "If the real crystal has a gap, even HSE06 may leave it too narrow or closed, since the structure was relaxed without one, which can move the bonds that set it.", "The undoped crystal's own electrons and holes change the coefficient by 10 μV/K or more up to 10²⁰ per cm³ at 300 K, up to 10²⁰ at 600 K and up to 10²⁰ at 900 K, and the second set's often at heavier doping and lower temperature too. Those values hang on the overlap, and on giving electrons and holes the same relaxation time.", "The undoped values hang on the overlap, and the coefficient above all on the assumption that electrons and holes have the same relaxation time.", "The values without an axis are for grains of all orientations side by side. It can conduct under 5% as well along c as it does at best, so the coefficient there is of little use, and a few carriers of the other sign can set it.", "The highest power factor is sought among the dopings of 10¹⁷ to 10²¹ per cm³ that give the coefficient the carriers' own sign, and leave the Fermi level within 0.5 eV of the overlap. At 600 and 900 K it is still rising at one of those limits. At 600 and 900 K its coefficient is under 100 μV/K in size, so the carriers' own conduction of heat would leave a poor thermoelectric.", "The remaining notes are on the crystal's structure and ground state.", "The crystal's relaxation began in space group C2 with 11 atoms in the primitive cell, and ended within 0.03 Å of the higher symmetry of space group I4/mmm."]}, "run_times": {"this_property": ["r²SCAN+SOC single point with band energies, 10 runs (11 atoms, 512 k-points): from 13 s (bands at 35 k-points) to 33 s (bands at 104 k-points) on 16 vCPUs, summing to 4.0 min.", "Gaussian-process model of a hybrid's correction to the bands, 3 runs: 1 to 2 s each on 4 vCPUs (AMD EPYC), summing to 5 s.", "HSE06+SOC single point with band energies, 2 runs (11 atoms, 25 k-points, light settings): 39 s (bands at 20 k-points) and 2.3 min (bands at 27 k-points) on 16 vCPUs.", "r²SCAN+SOC single point with band energies, 3 runs (11 atoms, 512 k-points, bands at 130 k-points): 96 s to 3.2 min each on 16 vCPUs (Intel Xeon), summing to 8.0 min.", "BoltzTraP2, band interpolation and Boltzmann transport, 4 runs (11 atoms, 6 bands): from 21 s to 46 s (both of those: 990 irreducible k-points) on 4 vCPUs (Intel Xeon), summing to 2.2 min.", "BoltzTraP2, band interpolation and search for valleys (11 atoms, 6 bands, 606 irreducible k-points): 20 s on 4 vCPUs (Intel Xeon).", "Together these used 4.2 vCPU-hours."]}}